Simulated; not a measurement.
{"material": "rutile TiO₂ with 2 Al for Ti and 1 O vacancy in 8 formula units, in the lowest arrangement found, as a (100) film at −1% biaxial strain", "wanted": "its permittivity, soft modes and gap, as a capacitor's dielectric", "series": ["rutile TiO₂ with 2 Al for Ti and 1 O vacancy in 8 formula units, in the lowest arrangement found, as a (hkl) film at −1% biaxial strain: the film's plane changes", "rutile TiO₂ with n times 2 Al for Ti and 1 O vacancy, in the lowest arrangement found, as a (100) film at −1% biaxial strain: the share changes", "rutile TiO₂ with 2 Al for Ti and 1 O vacancy in 8 formula units, in the lowest arrangement found, as a (100) film under biaxial strain: the strain changes"], "method": "Plane-wave PAW DFT in VASP 6.6.1 (a patched build, r10), at 0 K and without spin, in a neutral periodic cell, Ti₆Al₂O₁₅. It has a cutoff of 600 eV, mostly the GW potentials, a correction for Pulay stress, and 16 k-points, moved a quarter of a step off Γ. The learned potential PET-MAD relaxed all 16 distinct arrangements of the added and missing atoms, and the film keeps the stress-free cell's. It then searched for distortions from 33 shaken starts, and PBEsol relaxed its lowest 2 minima and went on from the lowest. The arrangements had two searches, of which the second and longer favoured symmetric ones, and replaced the first only if PBEsol put it 3 meV per formula unit lower. As the cell repeats, its added Al atoms form endless sheets of sites under 4.7 Å apart. Each functional relaxed the atoms and the lattice itself, and went on downhill wherever a vibration at Γ was unstable, alone or with a strain, whose stiffness was taken from the learned potential. So only distortions with this cell's period were tried. The film is a bulk cell with no surfaces, which can stretch and shear out of its plane. Its strain is counted from the stress-free cell's lattice in the same functional, with the shear that its dopants' order gives it, and is positive in tension. Force constants are by central differences: along all 66 directions in PBEsol, and along the soft and polar ones (8 in r²SCAN+rVV10 and 9 in the LDA) in the others, with PBEsol's between the rest. Optical permittivities and Born charges are by perturbation theory, which VASP doesn't have for meta-GGAs. So each permittivity that is labelled r²SCAN+rVV10 has that functional's structure and forces, but PBEsol's optical part and Born charges on that structure. For fields of 1 MV/cm, the atoms are relaxed at fixed strain under the field's forces on their zero-field Born charges, with the symmetry that the field leaves. Gaps are on a finer mesh through Γ. A hybrid's is for the r²SCAN+rVV10 structure, as PBEsol's gap there plus the hybrid's change from it on a coarse mesh. The dielectric-dependent hybrid is PBE0 with its share of exact exchange set to 1 over PBEsol's mean optical permittivity there.", "definitions": "Permittivities are relative and at fixed strain, for one domain with classical ions at 0 K, and have no part from moving walls, hopping defects or carriers. a, b and c are the conventional axes of the ideal rutile structure, as this cell deforms them. Where it shears them, values along a, b and c are along the three perpendicular directions that lie nearest to them. A mean is a third of the trace. A numerical range is for every force constant being 0.1 eV/Å² stiffer or softer, and a permittivity is given as over a value where a direction that carries a dipole is too flat to resolve. The permittivity between two fields is the change in electric displacement over the change in field, each applied to the relaxed cell. An axis's soft mode is the lowest transverse vibration that gives at least a tenth of the ions' permittivity along it, or else the one that gives most. Where several give about a tenth, a slight change in the forces can change which that is. Even with no strain, a film's plane can split equal vibrations, and so their share. A negative frequency is an imaginary one. A polar distortion is one that allows a polarisation which the ions on their ideal sites wouldn't, and may be only a dopant's off-centring. Shifts are from the nearest ideal sites, less the anions' mean shift. Their polarisation has no part from the electrons, and includes that of the atoms that move around a dopant or vacancy, which isn't ferroelectricity. Space groups hold within 0.012 Å, and coordinations are Hoppe's effective ones. A cell's framework is the bonds of the cations on Ti's sites, up to 1.3 times each one's mean length. The cell counts as its phase while it keeps most of the ideal framework's bonds, gains few others, and keeps roughly its shape, so it may be tilted, distorted, or rebuilt around a dopant.", "known_errors": ["Against measurements, where the first method is judged by marks that were set beforehand. In these checks alone, a cell with any polar distortion counts as having a 1/ε of 0, since none of the measured crystals is ferroelectric.", "1/ε of rutile, anatase, SnO₂ and GeO₂ at room temperature, in r²SCAN+rVV10, PBEsol and the LDA: 7 values are off by a mean 27%, 31% and 21%, or with signs −23%, −31% and −19% (mark 20%). That misses.", "1/ε of rutile, titanates and BaZrO₃ under 50 K, in r²SCAN+rVV10, PBEsol and the LDA: 6 values are off by a mean 32%, 49% and 31%, or with signs −27%, −49% and −2.7% (mark 20%). That misses.", "1/ε between undoped oxides or their axes, in r²SCAN+rVV10, PBEsol and the LDA: 20 changes are off by 23%, 24% and 26% of their mean size (mark 50%); the sign is right in 20, 20 and 20 of 20 (mark 80%). That passes. Scored again afterwards, with each polar cell's own permittivity: 20 changes are off by 24%, 26% and 26% of their mean size; the sign is right in 20, 19 and 20 of 20.", "1/ε with doping or alloying, in rutile, perovskites and MgO, where Al in rutile has only a sign, in r²SCAN+rVV10, PBEsol and the LDA: 7 changes are off by 132%, 122% and 136% of their mean size (mark 50%); the sign is right in 8, 5 and 7 of 10 (mark 80%). That misses. Scored again afterwards, with each polar cell's own permittivity: 7 changes are off by 62%, 72% and 63% of their mean size; the sign is right in 8, 6 and 7 of 10.", "Anatase's soft mode under strain, with no measurement on strained rutile, in r²SCAN+rVV10, PBEsol and the LDA: 3 changes are off by 113%, 121% and 62% of their mean size (mark 50%); the sign is right in 3, 3 and 3 of 3 (mark 100%). That misses.", "SrTiO₃'s permittivity between ±1 MV/cm at room temperature, from a fit that is probably extrapolated, and which of two directions in rutile a field lowers more, in r²SCAN+rVV10, PBEsol and the LDA: 1 value is off by 39%, 54% and 17%, or with signs 39%, 54% and 17% (mark 30%); the sign is right in 1, 1 and 1 of 1 (mark 100%). That misses.", "Undoped oxides' soft modes at room temperature, in r²SCAN+rVV10, PBEsol and the LDA: 11 values are off by a mean 17%, 27% and 15%, or with signs −14%, −27% and −9% (mark 15%). That misses.", "Lattice constants from rutile to RuO₂, IrO₂ and SnO₂, in r²SCAN+rVV10, PBEsol and the LDA: 6 changes are off by 10%, 17% and 16% of their mean size (mark 20%); the sign is right in 6, 6 and 6 of 6 (mark 100%). That passes.", "Undoped oxides' lattice constants at room temperature, in r²SCAN+rVV10, PBEsol and the LDA: 12 values are off by a mean 0.2%, 0.3% and 1.2%, or with signs −0.2%, −0.3% and −1.2% (mark 0.5%). That passes.", "Undoped oxides' optical permittivity, which for the first method is PBEsol's on its structure, in r²SCAN+rVV10, PBEsol and the LDA: 7 values are off by a mean 15%, 16% and 15%, or with signs 15%, 16% and 15% (mark 10%). That misses.", "Undoped oxides' gaps, mostly optical ones, in HSE06, the dielectric-dependent hybrid, r²SCAN+rVV10, PBEsol and the LDA: 18 values are off by a mean 8%, 6%, 29%, 42% and 40%, or with signs −2.6%, 3.0%, −29%, −42% and −40% (mark 10%); 11 changes are off by 38%, 20%, 38%, 48% and 43% of their mean size (mark 50%); the sign is right in 10, 11, 10, 9 and 10 of 11 (mark 80%). That passes.", "Undoped rutile TiO₂ is much too soft here. Its permittivity in r²SCAN+rVV10 is about 270 along a and 440 along c, against a measured 90 and 167 at room temperature, and 115 and 251 at 4 K (Samara and Peercy). So it probably turns polar too readily with strain or dopants. In PBEsol even the stress-free crystal distorts, by its vibration at (½, ½, ¼), which the real one doesn't.", "A ferroelectric cell's permittivity is that of one frozen domain. So a dopant or strain that makes it more polar can lower it here, and yet raise it at room temperature, by bringing the Curie point nearer. No such permittivity has a check against measurements.", "A finer k-mesh moved a soft mode's force constant by up to 0.1 eV/Å² in rutile, anatase and SrTiO₃, which is about 3% of a permittivity of 100, and 30% of one of 1,000. Equivalent axes can differ by as much. Four cases were repeated whole on finer meshes, which moved their gaps by under 1%.", "In the first 63 repeats in Quantum ESPRESSO, with other potentials, PBEsol's 1/ε differed by a median 3%. Soft crystals differed more: KTaO₃'s permittivity was about 330 here and 2,500 there, and BaO's 109 and 75.", "A doped cell is one arrangement, and not an average over them. So the arrangement, and the cell's shape, can decide the sign of a change, and of a trend with the share.", "The learned potential slightly favours polar forms. Of the first 135 cells that were searched again from another seed, two ended lower, by 1 and 4 meV per formula unit. "], "static_permittivity_normal_to_the_film": {"r²SCAN+rVV10": 30.4, "PBEsol": 29.9, "LDA": 32.8}, "static_permittivity_along_a_b_c": {"r²SCAN+rVV10": [30.5, 28.9, 59.6], "PBEsol": [29.9, 28.4, 68.1], "LDA": [32.9, 31.1, 59.7]}, "mean_static_permittivity": {"r²SCAN+rVV10": 39.7, "PBEsol": 42.1, "LDA": 41.2}, "principal_static_permittivities": {"r²SCAN+rVV10": [27.1, 31.9, 60.0], "PBEsol": [28.1, 29.8, 68.5], "LDA": [26.9, 36.8, 60.0]}, "optical_permittivity_along_a_b_c": {"PBEsol on the r²SCAN+rVV10 structure": [5.62, 5.52, 6.51], "PBEsol": [5.56, 5.46, 6.47], "LDA": [5.69, 5.58, 6.55]}, "normal to the film": {"static_permittivity's_numerical_range": {"r²SCAN+rVV10": [30.0, 30.8], "PBEsol": [29.5, 30.2], "LDA": [32.3, 33.3]}, "permittivity_between_fields_of_±1_MV_per_cm": {"r²SCAN+rVV10": 30.6, "PBEsol": 29.9, "LDA": 33.2}, "polarisation_gained_in_each_field_uC_per_cm2": {"r²SCAN+rVV10": [2.71, 2.52], "PBEsol": [2.63, 2.49], "LDA": [2.99, 2.7]}, "energy_stored_in_each_field_J_per_cm3": {"r²SCAN+rVV10": [1.38, 1.24], "PBEsol": [1.33, 1.23], "LDA": [1.53, 1.33]}}, "soft_mode_along_a_b_c_per_cm": {"r²SCAN+rVV10": [269, 281, 129], "PBEsol": [260, 267, 129], "LDA": [121, 121, 162]}, "its_share_of_the_ions'_permittivity": {"r²SCAN+rVV10": [0.1, 0.1, 0.12], "PBEsol": [0.11, 0.11, 0.21], "LDA": [0.12, 0.11, 0.49]}, "the_cell's_lowest_and_highest_optical_vibration_per_cm": {"PBEsol": [99, 858]}, "gap_eV": {"r²SCAN+rVV10": 2.57, "PBEsol": 2.17, "LDA": 2.14, "HSE06": 3.8, "dielectric-dependent hybrid": 3.78}, "dielectric-dependent_hybrid's_share_of_exact_exchange": 0.17, "space_group": {"r²SCAN+rVV10": "P1, whose arrangement is itself polar", "PBEsol": "P1, whose arrangement is itself polar", "LDA": "P1, whose arrangement is itself polar"}, "a_b_c_A": {"r²SCAN+rVV10": [4.588, 4.489, 2.924], "PBEsol": [4.603, 4.503, 2.919], "LDA": [4.559, 4.459, 2.898]}, "angles_deg": {"r²SCAN+rVV10": [89.6, 89.6, 88.3], "PBEsol": [89.6, 89.6, 88.2], "LDA": [89.6, 89.6, 88.4]}, "volume_per_formula_unit_A3": {"r²SCAN+rVV10": 30.1, "PBEsol": 30.23, "LDA": 29.45}, "mean_polar_shift_of_Ti_along_a_b_c_A": {"r²SCAN+rVV10": [-0.037, -0.034, 0.038], "PBEsol": [-0.042, -0.039, 0.04], "LDA": [-0.031, -0.029, 0.037]}, "polarisation_of_the_ions'_shifts_by_formal_charges_uC_per_cm2": {"r²SCAN+rVV10": 11.6, "PBEsol": 12.9, "LDA": 10.6}, "as_a_film": {"normal_along_a_b_c": [1.0, -0.01, 0.0], "mean_stress_in_the_plane_GPa": {"r²SCAN+rVV10": -3.0, "PBEsol": -2.8, "LDA": -2.9}, "energy_over_the_stress-free_cell_meV_per_formula_unit": {"r²SCAN+rVV10": 5.6, "PBEsol": 5.4, "LDA": 5.3}}, "what_explains_them_in_r²SCAN+rVV10": {"by_element": {"Al": {"mean_bond_A": 1.868, "shortest_bond_A": 1.776, "coordination": 5.4, "largest_shift_A": 0.28, "mean_PBEsol_born_charge_along_a_b_c_e": [3.47, 3.4, 3.5]}, "Ti": {"mean_bond_A": 1.922, "shortest_bond_A": 1.746, "coordination": 5.4, "largest_shift_A": 0.44, "mean_PBEsol_born_charge_along_a_b_c_e": [5.27, 5.13, 6.4]}, "O": {"largest_shift_A": 0.28, "mean_PBEsol_born_charge_along_a_b_c_e": [-2.57, -2.51, -3.03]}}, "framework's_bonds": {"ideal": 45, "lost": 0, "new": 0}, "cations_on_the_sites_beside_each_anion_vacancy": ["Al Ti Ti"], "valence_edge": {"over_the_mean_potential_at_the_oxygen_cores_eV": 122.68, "elements'_shares": {"O": 0.97}}, "conduction_edge": {"over_the_mean_potential_at_the_oxygen_cores_eV": 125.25, "elements'_shares": {"Ti": 0.88, "O": 0.09}}}, "changes": {"from": "rutile TiO₂ with 2 Al for Ti and 1 O vacancy in 8 formula units, in the lowest arrangement found, as a (100) film at 0% biaxial strain", "1000 over the static permittivity normal to the film": {"r²SCAN+rVV10": -1.2, "PBEsol": -0.8, "LDA": -1.6, "methods_agree_on_the_sign": "yes"}, "1000 over the mean static permittivity": {"r²SCAN+rVV10": 1.4, "PBEsol": 1.6, "LDA": 1.2, "methods_agree_on_the_sign": "yes"}, "the permittivity between fields of ±1 MV/cm normal to the film": {"r²SCAN+rVV10": 1.1, "PBEsol": 0.8, "LDA": 1.8, "methods_agree_on_the_sign": "too close to tell"}, "the gap, in eV": {"r²SCAN+rVV10": 0.0, "PBEsol": 0.0, "LDA": 0.0, "HSE06": 0.0, "dielectric-dependent hybrid": 0.0, "methods_agree_on_the_sign": "too close to tell"}}, "r²SCAN+rVV10_structure": {"cell_A": [[4.654, 4.552, 0.035], [4.52, -4.425, 0.001], [-4.609, -0.085, -5.866]], "fractional_positions": {"Al": "0.3692 0.8678 0.7351; 0.8752 0.3951 0.7902", "Ti": "0.1065 0.6326 0.2626; 0.3231 0.2542 0.5062; 0.5841 0.1014 0.2042; 0.9817 0.9978 0.9958; 0.7389 0.7503 0.5044; 0.4706 0.4950 0.9917", "O": "0.3717 0.1727 0.7381; 0.3662 0.5663 0.7392; 0.0560 0.7573 0.5056; 0.4503 0.7476 0.5042; 0.1300 0.3210 0.2602; 0.1355 0.9402 0.2613; 0.1909 0.4947 0.9978; 0.8769 0.0811 0.7551; 0.8858 0.6724 0.7551; 0.6058 0.2593 0.5109; 0.6339 0.4239 0.2524; 0.2930 0.9940 0.9797; 0.6851 0.9889 0.9864; 0.6239 0.8264 0.2521; 0.8009 0.5098 0.0115"}}, "run_times": ["a search with the learned potential PET-MAD, 2 runs (23 atoms): 65 to 105 s each on 16 vCPUs (Intel Xeon).", "a search with the learned potential PET-MAD (23 atoms): 110 s on 32 vCPUs (Intel Xeon).", "PBEsol relaxation in VASP, 10 runs (23 atoms): 135 to 295 s each on 16 vCPUs (AMD EPYC, Intel Xeon).", "PBEsol forces on displaced atoms in VASP, 16 runs (23 atoms): 608 to 1,455 s each on 16 vCPUs (AMD EPYC, Intel Xeon).", "r²SCAN+rVV10 relaxation in VASP, 2 runs (23 atoms): 969 to 1,356 s each on 16 vCPUs (AMD EPYC).", "PBEsol permittivity and Born charges by perturbation theory in VASP, 3 runs (23 atoms): 766 to 1,410 s each on 16 vCPUs (AMD EPYC).", "r²SCAN+rVV10 forces on displaced atoms in VASP, 10 runs (23 atoms): 471 to 821 s each on 16 vCPUs (AMD EPYC).", "r²SCAN+rVV10 relaxation under constant forces in VASP, 2 runs (23 atoms): 823 to 1,041 s each on 16 vCPUs (AMD EPYC).", "r²SCAN+rVV10 levels on a fine mesh in VASP (23 atoms): 583 s on 16 vCPUs (AMD EPYC).", "PBEsol relaxation under constant forces in VASP, 2 runs (23 atoms): 199 to 229 s each on 16 vCPUs (AMD EPYC).", "PBEsol levels on a fine mesh in VASP, 3 runs (23 atoms): 259 to 268 s each on 16 vCPUs (AMD EPYC).", "LDA relaxation in VASP, 2 runs (23 atoms): 231 to 277 s each on 16 vCPUs (AMD EPYC, Intel Xeon).", "LDA forces on displaced atoms in VASP, 5 runs (23 atoms): 158 to 824 s each on 16 vCPUs (AMD EPYC).", "LDA permittivity and Born charges by perturbation theory in VASP (23 atoms): 648 s on 16 vCPUs (AMD EPYC).", "LDA relaxation under constant forces in VASP, 2 runs (23 atoms): 203 to 265 s each on 16 vCPUs (AMD EPYC).", "LDA levels on a fine mesh in VASP (23 atoms): 143 s on 16 vCPUs (Intel Xeon).", "HSE06 single point in VASP, 2 runs (23 atoms): 451 to 455 s each on 32 vCPUs (AMD EPYC).", "dielectric-dependent hybrid single point in VASP (23 atoms): 401 s on 32 vCPUs (Intel Xeon)."]}